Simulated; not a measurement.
{"formula": "RbNaHg2Sb2", "space_group": "P-3m1", "property": "band gap", "method": {"name": "HSE06, without phonons or spin–orbit coupling, but for the values that name the coupling", "program": "dft", "known_error": "In our tests HSE06 closed several narrow gaps, of up to 0.3 eV, and an optical one of 0.75 eV. A zero can also be false where the real crystal has a lower symmetry."}, "caution": "The crystal's structure or ground state is in some doubt; see the notes after the results.", "structure": {"cell": {"a": 4.797, "c": 9.387}, "sites": [["Rb", "1a", 0, 0, 0], ["Na", "1b", 0, 0, 0.5], ["Hg", "2d", "1/3", "2/3", 0.3194], ["Sb", "2d", "1/3", "2/3", 0.7293]], "relaxed_in": "r²SCAN+rVV10", "starting_structure": "a calculated one from the Alexandria database"}, "values": {"band_gap_eV": 0.0, "band_gap_with_spin_orbit_eV": 0.0}, "ground_state": {"method": "r²SCAN+rVV10", "program": "dft", "energy_above_hull_meV_per_atom": 9, "band_gap_eV": 0.0, "band_gap_with_spin_orbit_eV": 0.0, "magnetic_order": "none"}, "notes_on_the_results": {"notes": ["The valence and conduction bands overlap, by at least 0.09 eV.", "When HSE06 is made self-consistent with spin–orbit coupling, any gap is still under 0.05 eV.", "The remaining notes are on the crystal's structure and ground state.", "The ground state's bands, in r²SCAN+rVV10, touch or overlap only slightly, and that functional can close a real gap."]}, "run_times": {"this_property": ["HSE06 single point with band energies (6 atoms, 108 k-points, bands at 4 k-points): 39 s on 16 vCPUs (Intel Xeon).", "HSE06+SOC single point with band energies (6 atoms, 108 k-points, bands at 2 k-points): 3.9 min on 16 vCPUs (Intel Xeon).", "Together these used 73 vCPU-minutes."]}}